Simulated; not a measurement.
{"series": "exchange with a surface group, as the site's atoms change (reaction: BCl₃(g) + H* → BCl₂* + HCl(g); crystal: Ge; face: (001)-2×1; cover of the other sites: H)", "what_changes": "the site's atoms", "about": "These values are gathered from the members' own records, and the series may have further members that aren't given here. A pair of members is compared in the methods that have both. The methods disagree on it if two put it in opposite orders, each by more than any stated margin, and it's otherwise too close to tell if one is within that margin. Signs are counted likewise. A percentage is null where the mean size is within the margin. Agreement between methods doesn't show that they're right.", "quantities": [{"quantity": "the barrier from the lowest earlier minimum on the surface to the saddle, in eV", "methods_and_checks": ["Plane-wave PAW DFT on slabs in the DFT code, with no zero-point terms. A learned potential proposed the structures, r²SCAN+rVV10 converged them, and any other method is a single point on those. This sort of step hasn't been checked against measurements. Where 17 of our saddles' energies from the gas were set against experiments, mostly for small molecules on silicon and metals, r²SCAN+rVV10 was off by 0.38 eV on average (70% of their mean size), and too low in 16. On the same structures the error was 0.30 eV (55%) in rev-vdW-DF2, 0.28 eV (51%) in RPBE. RPBE has no dispersion term, so can put a state that dispersion binds, as it does a large adsorbed molecule, far too high. The methods' agreement is therefore also counted without it. A value “on a cluster” is a hybrid's on the slab, corrected to the named method on a cluster that is cut from it, and so isn't independent of that hybrid's."], "members": [{"member": "at a surface Ge atom", "r²SCAN+rVV10": 1.35, "CCSD(T) on a cluster": 1.5, "HSE06-D3(BJ)": 1.4, "rev-vdW-DF2": 1.3, "RPBE": 1.28, "ωB97M-V": 1.55}, {"member": "at a surface Sn atom next to Ge", "r²SCAN+rVV10": 1.44, "CCSD(T) on a cluster": 1.63, "HSE06-D3(BJ)": 1.5, "rev-vdW-DF2": 1.35, "RPBE": 1.23, "ωB97M-V": 1.69}], "agreement": {"margin": 0.03, "all methods but CCSD(T) on a cluster and RPBE": {"on_each_member's_sign": {"agree": 2, "disagree": 0}, "on_each_pair's_order": {"agree": 1, "disagree": 0}}, "all methods": {"on_each_member's_sign": {"agree": 2, "disagree": 0}, "on_each_pair's_order": {"agree": 0, "disagree": 1}}, "HSE06-D3(BJ) against r²SCAN+rVV10": {"on_each_member's_sign": {"agree": 2, "disagree": 0}, "on_each_pair's_order": {"agree": 1, "disagree": 0}, "mean_difference": 0.055, "mean_absolute_difference_as_percent_of_the_mean_size": 3.9, "mean_absolute_difference_in_changes_between_members_as_percent_of_their_mean_size": 11.1}, "rev-vdW-DF2 against r²SCAN+rVV10": {"on_each_member's_sign": {"agree": 2, "disagree": 0}, "on_each_pair's_order": {"agree": 1, "disagree": 0}, "mean_difference": -0.07, "mean_absolute_difference_as_percent_of_the_mean_size": 5.0, "mean_absolute_difference_in_changes_between_members_as_percent_of_their_mean_size": 44.4}, "ωB97M-V against r²SCAN+rVV10": {"on_each_member's_sign": {"agree": 2, "disagree": 0}, "on_each_pair's_order": {"agree": 1, "disagree": 0}, "mean_difference": 0.225, "mean_absolute_difference_as_percent_of_the_mean_size": 16.1, "mean_absolute_difference_in_changes_between_members_as_percent_of_their_mean_size": 55.6}, "CCSD(T) on a cluster against r²SCAN+rVV10": {"on_each_member's_sign": {"agree": 2, "disagree": 0}, "on_each_pair's_order": {"agree": 1, "disagree": 0}, "mean_difference": 0.17, "mean_absolute_difference_as_percent_of_the_mean_size": 12.2, "mean_absolute_difference_in_changes_between_members_as_percent_of_their_mean_size": 44.4}, "RPBE against r²SCAN+rVV10": {"on_each_member's_sign": {"agree": 2, "disagree": 0}, "on_each_pair's_order": {"agree": 0, "disagree": 1}, "mean_difference": -0.14, "mean_absolute_difference_as_percent_of_the_mean_size": 10.0, "mean_absolute_difference_in_changes_between_members_as_percent_of_their_mean_size": 155.6}}}, {"quantity": "the largest rise on the whole way from the reactants to the products, any desorption included, in eV", "methods_and_checks": ["Plane-wave PAW DFT on slabs in the DFT code, with no zero-point terms. A learned potential proposed the structures, r²SCAN+rVV10 converged them, and any other method is a single point on those. This sort of step hasn't been checked against measurements. Where 17 of our saddles' energies from the gas were set against experiments, mostly for small molecules on silicon and metals, r²SCAN+rVV10 was off by 0.38 eV on average (70% of their mean size), and too low in 16. On the same structures the error was 0.30 eV (55%) in rev-vdW-DF2, 0.28 eV (51%) in RPBE. RPBE has no dispersion term, so can put a state that dispersion binds, as it does a large adsorbed molecule, far too high. The methods' agreement is therefore also counted without it. A value “on a cluster” is a hybrid's on the slab, corrected to the named method on a cluster that is cut from it, and so isn't independent of that hybrid's."], "members": [{"member": "at a surface Ge atom", "r²SCAN+rVV10": 1.35, "CCSD(T) on a cluster": 1.5, "HSE06-D3(BJ)": 1.4, "rev-vdW-DF2": 1.3, "RPBE": 1.76, "ωB97M-V": 1.55}, {"member": "at a surface Sn atom next to Ge", "r²SCAN+rVV10": 1.44, "CCSD(T) on a cluster": 1.63, "HSE06-D3(BJ)": 1.5, "rev-vdW-DF2": 1.35, "RPBE": 1.58, "ωB97M-V": 1.69}], "agreement": {"margin": 0.03, "all methods but CCSD(T) on a cluster and RPBE": {"on_each_member's_sign": {"agree": 2, "disagree": 0}, "on_each_pair's_order": {"agree": 1, "disagree": 0}}, "all methods": {"on_each_member's_sign": {"agree": 2, "disagree": 0}, "on_each_pair's_order": {"agree": 0, "disagree": 1}}, "HSE06-D3(BJ) against r²SCAN+rVV10": {"on_each_member's_sign": {"agree": 2, "disagree": 0}, "on_each_pair's_order": {"agree": 1, "disagree": 0}, "mean_difference": 0.055, "mean_absolute_difference_as_percent_of_the_mean_size": 3.9, "mean_absolute_difference_in_changes_between_members_as_percent_of_their_mean_size": 11.1}, "rev-vdW-DF2 against r²SCAN+rVV10": {"on_each_member's_sign": {"agree": 2, "disagree": 0}, "on_each_pair's_order": {"agree": 1, "disagree": 0}, "mean_difference": -0.07, "mean_absolute_difference_as_percent_of_the_mean_size": 5.0, "mean_absolute_difference_in_changes_between_members_as_percent_of_their_mean_size": 44.4}, "ωB97M-V against r²SCAN+rVV10": {"on_each_member's_sign": {"agree": 2, "disagree": 0}, "on_each_pair's_order": {"agree": 1, "disagree": 0}, "mean_difference": 0.225, "mean_absolute_difference_as_percent_of_the_mean_size": 16.1, "mean_absolute_difference_in_changes_between_members_as_percent_of_their_mean_size": 55.6}, "CCSD(T) on a cluster against r²SCAN+rVV10": {"on_each_member's_sign": {"agree": 2, "disagree": 0}, "on_each_pair's_order": {"agree": 1, "disagree": 0}, "mean_difference": 0.17, "mean_absolute_difference_as_percent_of_the_mean_size": 12.2, "mean_absolute_difference_in_changes_between_members_as_percent_of_their_mean_size": 44.4}, "RPBE against r²SCAN+rVV10": {"on_each_member's_sign": {"agree": 2, "disagree": 0}, "on_each_pair's_order": {"agree": 0, "disagree": 1}, "mean_difference": 0.275, "mean_absolute_difference_as_percent_of_the_mean_size": 19.7, "mean_absolute_difference_in_changes_between_members_as_percent_of_their_mean_size": 300.0}}}, {"quantity": "the saddle's energy from the gas, in eV", "methods_and_checks": ["Plane-wave PAW DFT on slabs in the DFT code, with no zero-point terms. A learned potential proposed the structures, r²SCAN+rVV10 converged them, and any other method is a single point on those. This sort of step hasn't been checked against measurements. Where 17 of our saddles' energies from the gas were set against experiments, mostly for small molecules on silicon and metals, r²SCAN+rVV10 was off by 0.38 eV on average (70% of their mean size), and too low in 16. On the same structures the error was 0.30 eV (55%) in rev-vdW-DF2, 0.28 eV (51%) in RPBE. RPBE has no dispersion term, so can put a state that dispersion binds, as it does a large adsorbed molecule, far too high. The methods' agreement is therefore also counted without it. A value “on a cluster” is a hybrid's on the slab, corrected to the named method on a cluster that is cut from it, and so isn't independent of that hybrid's."], "members": [{"member": "at a surface Ge atom", "r²SCAN+rVV10": 1.05, "CCSD(T) on a cluster": 1.26, "HSE06-D3(BJ)": 0.97, "rev-vdW-DF2": 1.01, "RPBE": 1.76, "ωB97M-V": 1.3}, {"member": "at a surface Sn atom next to Ge", "r²SCAN+rVV10": 1.03, "CCSD(T) on a cluster": 1.27, "HSE06-D3(BJ)": 0.97, "rev-vdW-DF2": 0.96, "RPBE": 1.58, "ωB97M-V": 1.34}], "agreement": {"margin": 0.03, "all methods but CCSD(T) on a cluster and RPBE": {"on_each_member's_sign": {"agree": 2, "disagree": 0}, "on_each_pair's_order": {"agree": 0, "disagree": 1}}, "all methods": {"on_each_member's_sign": {"agree": 2, "disagree": 0}, "on_each_pair's_order": {"agree": 0, "disagree": 1}}, "HSE06-D3(BJ) against r²SCAN+rVV10": {"on_each_member's_sign": {"agree": 2, "disagree": 0}, "on_each_pair's_order": {"agree": 0, "disagree": 0, "too_close_to_tell": 1}, "mean_difference": -0.07, "mean_absolute_difference_as_percent_of_the_mean_size": 6.7, "mean_absolute_difference_in_changes_between_members_as_percent_of_their_mean_size": null}, "rev-vdW-DF2 against r²SCAN+rVV10": {"on_each_member's_sign": {"agree": 2, "disagree": 0}, "on_each_pair's_order": {"agree": 0, "disagree": 0, "too_close_to_tell": 1}, "mean_difference": -0.055, "mean_absolute_difference_as_percent_of_the_mean_size": 5.3, "mean_absolute_difference_in_changes_between_members_as_percent_of_their_mean_size": null}, "ωB97M-V against r²SCAN+rVV10": {"on_each_member's_sign": {"agree": 2, "disagree": 0}, "on_each_pair's_order": {"agree": 0, "disagree": 0, "too_close_to_tell": 1}, "mean_difference": 0.28, "mean_absolute_difference_as_percent_of_the_mean_size": 26.9, "mean_absolute_difference_in_changes_between_members_as_percent_of_their_mean_size": null}, "CCSD(T) on a cluster against r²SCAN+rVV10": {"on_each_member's_sign": {"agree": 2, "disagree": 0}, "on_each_pair's_order": {"agree": 0, "disagree": 0, "too_close_to_tell": 1}, "mean_difference": 0.225, "mean_absolute_difference_as_percent_of_the_mean_size": 21.6, "mean_absolute_difference_in_changes_between_members_as_percent_of_their_mean_size": null}, "RPBE against r²SCAN+rVV10": {"on_each_member's_sign": {"agree": 2, "disagree": 0}, "on_each_pair's_order": {"agree": 0, "disagree": 0, "too_close_to_tell": 1}, "mean_difference": 0.63, "mean_absolute_difference_as_percent_of_the_mean_size": 60.6, "mean_absolute_difference_in_changes_between_members_as_percent_of_their_mean_size": null}}}, {"quantity": "the adsorption energy, in eV", "methods_and_checks": ["Plane-wave PAW DFT on slabs in the DFT code, with no zero-point terms. A learned potential proposed the structures, r²SCAN+rVV10 converged them, and any other method is a single point on those. This sort of step hasn't been checked against measurements. Where 17 of our saddles' energies from the gas were set against experiments, mostly for small molecules on silicon and metals, r²SCAN+rVV10 was off by 0.38 eV on average (70% of their mean size), and too low in 16. On the same structures the error was 0.30 eV (55%) in rev-vdW-DF2, 0.28 eV (51%) in RPBE. RPBE has no dispersion term, so can put a state that dispersion binds, as it does a large adsorbed molecule, far too high. The methods' agreement is therefore also counted without it. A value “on a cluster” is a hybrid's on the slab, corrected to the named method on a cluster that is cut from it, and so isn't independent of that hybrid's."], "members": [{"member": "at a surface Ge atom", "r²SCAN+rVV10": -0.3, "CCSD(T) on a cluster": -0.24, "HSE06-D3(BJ)": -0.43, "rev-vdW-DF2": -0.29, "RPBE": 0.48, "ωB97M-V": -0.25}, {"member": "at a surface Sn atom next to Ge", "r²SCAN+rVV10": -0.41, "CCSD(T) on a cluster": -0.36, "HSE06-D3(BJ)": -0.54, "rev-vdW-DF2": -0.39, "RPBE": 0.34, "ωB97M-V": -0.35}], "agreement": {"margin": 0.03, "all methods but CCSD(T) on a cluster and RPBE": {"on_each_member's_sign": {"agree": 2, "disagree": 0}, "on_each_pair's_order": {"agree": 1, "disagree": 0}}, "all methods": {"on_each_member's_sign": {"agree": 0, "disagree": 2}, "on_each_pair's_order": {"agree": 1, "disagree": 0}}, "HSE06-D3(BJ) against r²SCAN+rVV10": {"on_each_member's_sign": {"agree": 2, "disagree": 0}, "on_each_pair's_order": {"agree": 1, "disagree": 0}, "mean_difference": -0.13, "mean_absolute_difference_as_percent_of_the_mean_size": 36.6, "mean_absolute_difference_in_changes_between_members_as_percent_of_their_mean_size": 0.0}, "rev-vdW-DF2 against r²SCAN+rVV10": {"on_each_member's_sign": {"agree": 2, "disagree": 0}, "on_each_pair's_order": {"agree": 1, "disagree": 0}, "mean_difference": 0.015, "mean_absolute_difference_as_percent_of_the_mean_size": 4.2, "mean_absolute_difference_in_changes_between_members_as_percent_of_their_mean_size": 9.1}, "ωB97M-V against r²SCAN+rVV10": {"on_each_member's_sign": {"agree": 2, "disagree": 0}, "on_each_pair's_order": {"agree": 1, "disagree": 0}, "mean_difference": 0.055, "mean_absolute_difference_as_percent_of_the_mean_size": 15.5, "mean_absolute_difference_in_changes_between_members_as_percent_of_their_mean_size": 9.1}, "CCSD(T) on a cluster against r²SCAN+rVV10": {"on_each_member's_sign": {"agree": 2, "disagree": 0}, "on_each_pair's_order": {"agree": 1, "disagree": 0}, "mean_difference": 0.055, "mean_absolute_difference_as_percent_of_the_mean_size": 15.5, "mean_absolute_difference_in_changes_between_members_as_percent_of_their_mean_size": 9.1}, "RPBE against r²SCAN+rVV10": {"on_each_member's_sign": {"agree": 0, "disagree": 2}, "on_each_pair's_order": {"agree": 1, "disagree": 0}, "mean_difference": 0.765, "mean_absolute_difference_as_percent_of_the_mean_size": 215.5, "mean_absolute_difference_in_changes_between_members_as_percent_of_their_mean_size": 27.3}}}, {"quantity": "the reaction energy, in eV", "methods_and_checks": ["Plane-wave PAW DFT on slabs in the DFT code, with no zero-point terms. A learned potential proposed the structures, r²SCAN+rVV10 converged them, and any other method is a single point on those. This sort of step hasn't been checked against measurements. Where 17 of our saddles' energies from the gas were set against experiments, mostly for small molecules on silicon and metals, r²SCAN+rVV10 was off by 0.38 eV on average (70% of their mean size), and too low in 16. On the same structures the error was 0.30 eV (55%) in rev-vdW-DF2, 0.28 eV (51%) in RPBE. RPBE has no dispersion term, so can put a state that dispersion binds, as it does a large adsorbed molecule, far too high. The methods' agreement is therefore also counted without it. A value “on a cluster” is a hybrid's on the slab, corrected to the named method on a cluster that is cut from it, and so isn't independent of that hybrid's."], "members": [{"member": "at a surface Ge atom", "r²SCAN+rVV10": 0.51, "CCSD(T) on a cluster": 0.4, "HSE06-D3(BJ)": 0.37, "rev-vdW-DF2": 0.48, "RPBE": 0.75, "ωB97M-V": 0.48}, {"member": "at a surface Sn atom next to Ge", "r²SCAN+rVV10": 0.6, "CCSD(T) on a cluster": 0.49, "HSE06-D3(BJ)": 0.46, "rev-vdW-DF2": 0.55, "RPBE": 0.73, "ωB97M-V": 0.57}], "agreement": {"margin": 0.03, "all methods but CCSD(T) on a cluster and RPBE": {"on_each_member's_sign": {"agree": 2, "disagree": 0}, "on_each_pair's_order": {"agree": 1, "disagree": 0}}, "all methods": {"on_each_member's_sign": {"agree": 2, "disagree": 0}, "on_each_pair's_order": {"agree": 0, "disagree": 0, "too_close_to_tell": 1}}, "HSE06-D3(BJ) against r²SCAN+rVV10": {"on_each_member's_sign": {"agree": 2, "disagree": 0}, "on_each_pair's_order": {"agree": 1, "disagree": 0}, "mean_difference": -0.14, "mean_absolute_difference_as_percent_of_the_mean_size": 25.2, "mean_absolute_difference_in_changes_between_members_as_percent_of_their_mean_size": 0.0}, "rev-vdW-DF2 against r²SCAN+rVV10": {"on_each_member's_sign": {"agree": 2, "disagree": 0}, "on_each_pair's_order": {"agree": 1, "disagree": 0}, "mean_difference": -0.04, "mean_absolute_difference_as_percent_of_the_mean_size": 7.2, "mean_absolute_difference_in_changes_between_members_as_percent_of_their_mean_size": 22.2}, "ωB97M-V against r²SCAN+rVV10": {"on_each_member's_sign": {"agree": 2, "disagree": 0}, "on_each_pair's_order": {"agree": 1, "disagree": 0}, "mean_difference": -0.03, "mean_absolute_difference_as_percent_of_the_mean_size": 5.4, "mean_absolute_difference_in_changes_between_members_as_percent_of_their_mean_size": 0.0}, "CCSD(T) on a cluster against r²SCAN+rVV10": {"on_each_member's_sign": {"agree": 2, "disagree": 0}, "on_each_pair's_order": {"agree": 1, "disagree": 0}, "mean_difference": -0.11, "mean_absolute_difference_as_percent_of_the_mean_size": 19.8, "mean_absolute_difference_in_changes_between_members_as_percent_of_their_mean_size": 0.0}, "RPBE against r²SCAN+rVV10": {"on_each_member's_sign": {"agree": 2, "disagree": 0}, "on_each_pair's_order": {"agree": 0, "disagree": 0, "too_close_to_tell": 1}, "mean_difference": 0.185, "mean_absolute_difference_as_percent_of_the_mean_size": 33.3, "mean_absolute_difference_in_changes_between_members_as_percent_of_their_mean_size": 122.2}}}]}